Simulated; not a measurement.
{"formula": "Pt4Si", "space_group": "I4/m", "property": "optical response and colour of a metal", "method": {"name": "r²SCAN", "program": "dft", "known_error": "In our tests on 21 metals, its reflectance near 633 nm missed the measured one by 4 percentage points in the median, but by 19 to 28 in copper, TiN and AuAl₂, and in an earlier test by 38 in VN."}, "notes": ["The spectrum is that of independent particles, without local fields or spin–orbit coupling. The free electrons' damping isn't calculated, but taken as 0.1 eV. The transitions between bands are smeared by 0.1 eV, and their lifetimes, which would smooth peaks and dips, are left out.", "A reflectance is a flat surface's at normal incidence, and the colour is that of its mirror reflection in daylight. They and ε are means over polarisations. The film is free-standing and has that mean ε, and the sunlight is AM1.5G. The sphere is far smaller than the wavelength, and a value for a range is a mean over photon energy.", "The lowest plasmon is taken as the first energy at which ε₁ rises through zero with an ε₂ under 2, or under 5 if that zero is sharp. The strongest peak of energy loss can lie far higher. Over 8 eV ε₁ often grazes zero, so the plasmon can be many eV wide, and another zero could have counted. Its energy hasn't been tested against measurement."], "values": {"unscreened_plasma_energy_of_free_electrons_eV": 5.97, "least_unscreened_plasma_energy_over_polarisations_eV": 5.27, "polarisation_of_plasmon_and_onset": "along c", "lowest_plasmon_eV": 17.82, "interband_onset_eV": null, "reflectance_percent": {"450 nm": 48, "550 nm": 57, "633 nm": 62, "650 nm": 63}, "permittivity_at_633_nm": {"ε1": -7.9, "ε2": 17}, "interband_ε2": {"0.5 eV": 77, "0.75 eV": 41, "1 eV": 35, "1.25 eV": 28, "1.5 eV": 23, "2 eV": 16, "3 eV": 10, "5 eV": 8.5}, "plasmonic_quality_−ε1/ε2_at_633_nm": 0.47, "colour_CIELAB": {"L*": 80, "a*": 1, "b*": 9, "C*": 9}, "sunlight_absorbed_by_an_opaque_piece_percent": 35, "daylight_through_a_10_nm_film_percent": 29, "width_of_hyperbolic_range_eV": 0.0, "absorption_of_a_small_sphere_in_water_um2_per_um3": {"400 to 700 nm": 20, "700 to 1350 nm": 4.5}, "mean_interband_ε2_from_800_to_2500_nm": 37}, "structure": {"cell": {"a": 7.292, "c": 2.79}, "sites": [["Pt", "8h", 0.2291, 0.4308, 0], ["Si", "2a", 0, 0, 0]], "relaxed_in": "r²SCAN", "starting_structure": "a calculated one from the Alexandria database"}, "ground_state": {"method": "r²SCAN", "program": "dft", "energy_above_hull_meV_per_atom": 114, "magnetic_order": "none"}, "notes_on_the_results": {"notes": ["The free electrons' plasma energy is 5.97 eV (5.3 across c and 7.2 along c). The plasmon is given for light polarised along c, where the crystal conducts best. That polarisation's ε₁ first rises through zero at 4.04 eV, but with an ε₂ of 7.0 that is too damped to count as a plasmon. The lowest zero that is sharp, or has little loss, is the plasmon at 17.82 eV.", "For light polarised along c, the ε₂ of the transitions between bands is already over 1 at 0.3 eV, the lowest energy that is looked at, so no onset is given. A clear window, in which it stays under 1 just above the plasmon, is looked for only where the plasmon lies under 5 eV.", "At 633 nm, depending on the polarisation, it reflects 61% across c and 65% along c, a contrast of 5 points by the unrounded values.", "The absorption of a small sphere of it in water has no strong, clear peak between 0.5 and 5 eV, but rises to 44 μm² per μm³ by 5 eV. The sphere's plasmon needs ε₁ near −3.5 and a small ε₂.", "From 2.94 eV to 4.03 eV, ε₁ is negative for one polarisation and positive for another, and that is the widest of several such stretches. But to count as hyperbolic it has to be larger in size than ε₂ in both, and no such range is 0.05 eV wide. Within that stretch it comes nearest at 3.80 eV, where ε is 1.1 + 9.4i across c and −0.95 + 7.9i along c."]}, "run_times": {"this_property": ["r²SCAN single point with independent-particle optics (5 atoms, 1,029 k-points, 84 bands, k·p interpolation between the k-points): 60 s on 4 vCPUs (AMD EPYC)."]}}